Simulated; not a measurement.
{"fragment": "Al(CH3CH(CH2)CH3)Br", "formula": "AlC4H9Br", "abbreviations": {"CH3CH(CH2)CH3": "isobutyl, C4H9"}, "face": "Al₃Ta(110)", "about": "Part of a network of reactions for the thermal atomic layer deposition of Al3Ta on itself. The slab was cut from the crystal at rev-vdW-DF2's lattice (a = 3.846, c = 8.550 Å), and is 8.1 Å thick, with its lowest 57% of atoms held and Al outermost. In rev-vdW-DF2 it had the lowest surface energy of 23 endings of 9 low-index faces that aren't polar, each in its smallest cell, at chemical potentials midway between those of the film's equilibria with its two neighbouring solids. In rev-vdW-DF2's tests of this slab with Cl, CO and an adatom, a finer k-mesh than the energies' moved an energy of adsorption by up to 0.01 eV (0.7%), a wider cell (where the site was the same) by 0.01 eV (0.6%), and more held layers by 0.04 eV (2.3%), where the percentages are of those energies' mean size.", "method": "Plane-wave PAW DFT. rev-vdW-DF2 made the structures and vibrations, from starts that learned potentials proposed, and r²SCAN+rVV10, optB88-vdW and RPBE are single points on those structures. optB88-vdW is close kin to rev-vdW-DF2, so their agreement shows little, and RPBE has no dispersion, so it binds large fragments too weakly. A star marks what is adsorbed. Each fragment is alone in its cell on a clean face, where a film that grows is crowded and rough. Energies are electronic, with no zero-point energy unless they say so. The slab is Al66Ta18, with its lowest 48 atoms held, in a cell of 1.40 nm² by 27.5 Å, with a dipole correction. Its k-mesh is 2×2 shifted for structures and 3×3 for energies, which are extrapolated from a Gaussian smearing of 0.2 eV. Each energy had a search for lower electronic states. rev-vdW-DF2's also tested for a magnet, and the other methods have spin only where it found one. Free molecules and solids were relaxed in rev-vdW-DF2 too, in cells and meshes of their own, and each method has one cutoff for them and the slab. Atoms count as bonded within 1.22 times the sum of their covalent radii plus 0.1 Å, and hollows of different stacking aren't told apart. Wavenumbers are with the slab held still, so by the reduced mass the stretch of a bond to one of its atoms is too low, by up to about half where that atom is much the lighter.", "search": "The learned potential PET-MAD relaxed 112 starts, which were made by docking it at random sites. It then tried 96 changes to the lowest. Another learned potential relaxed 144 more starts. DFT relaxed 5 of the proposed structures.", "known_errors": ["Against 9 binding energies of H, O and small molecules on Ru, Rh and Ir, derived from measurements, the mean absolute error was 0.33 eV (29% of the mean size) in rev-vdW-DF2, 0.49 (43%) in r²SCAN+rVV10, 0.33 (29%) in optB88-vdW and 0.29 (25%) in RPBE. In rev-vdW-DF2, all of them were too strong. RPBE's error is mostly that of NH₃ and two alkanes, which it binds too weakly or not at all. In rev-vdW-DF2, 7 differences between them of over 0.2 eV (0.61 on average) were 25% off, and 100% had the right sign. So rev-vdW-DF2 missed our pass mark (0.2 eV and 25%, with differences under 50% off and 85% right in sign). Trends between faces are barely tested. No measured case had a halogen, a precursor or a large ligand, or was on Mo or a compound.", "In all 26 whole reactions that were checked against tabulated enthalpies (of metal halides, carbonyls and RuO₄), all four methods put the way from the gaseous precursor to the film too far uphill, by a mean 1.6 to 1.9 eV a molecule (47% to 57% of the mean size). Their spread doesn't show this error, and how it's shared among the steps is unknown.", "A random 75 early fragments were searched again, about three times as hard and from another seed. In rev-vdW-DF2 that found a state over 0.1 eV lower (3% of a mean formation energy) in 6 of them, by at most 0.8 eV. The larger ones among them had had about 50 to 65 starts on PET-MAD, where later ones have 112."], "first_starts_that_became_something_else_on_PET-MAD": {"Al(CH3CH(CH2)CH3)* + Br*": 5}, "formation_energy_eV": {"reaction": "Al(solid) + HBr(g) + 4 CH4(g) → Al(CH3CH(CH2)CH3)Br* + 4 H2(g)", "rev-vdW-DF2": 0.26, "r²SCAN+rVV10": 0.49, "optB88-vdW": 0.09, "RPBE": 1.68, "range": "1.59 eV, 252% of their mean size (0.40 eV without RPBE)", "signs": "agree"}, "in_rev-vdW-DF2": {"bonded": "Al to 4 Al and 1 Ta; Br to 1 Al", "bonds_to_the_slab_Å": {"Al1–Ta(s)": [2.69], "Al1–Al(s)": [2.84, 2.98, 2.99, 3.13], "Br2–Al(s)": [2.6]}, "own_bonds_Å": {"Al1–Br2": 2.52, "Al1–C3": 1.99, "C3–C6": 1.54, "C6–C8": 1.53, "C6–C12": 1.53}, "bader_charge_e": -0.33, "bader_charges_e": {"Al1": 1.23, "Br2": -0.82, "C3": -0.68, "C6": 0.08, "C8": 0.02, "C12": 0.03}, "work_function_eV": {"clean": 4.01, "with_it": 3.99}, "d_band_centre_of_the_bonded_atoms_when_clean_eV": 0.47, "largest_move_of_a_slab_atom_Å": 0.11, "poses_and_their_eV_above_it_on_the_structures_mesh": [["Al to 4 Al and 1 Ta; Br to 1 Al", 0.0], ["Al to 4 Al and 1 Ta; Br to 1 Al", 0.17]], "structure_Å": "Al1 0.00 0.00 1.46; Br2 1.62 1.54 2.63; C3 -1.10 -0.74 2.95; H4 -0.94 -0.14 3.86; H5 -2.16 -0.60 2.66; C6 -0.84 -2.23 3.27; H7 -0.92 -2.82 2.32; C8 0.58 -2.44 3.80; H9 1.34 -2.10 3.09; H10 0.77 -3.51 4.01; H11 0.73 -1.88 4.74; C12 -1.89 -2.80 4.22; H13 -1.72 -3.87 4.42; H14 -2.90 -2.69 3.80; H15 -1.87 -2.26 5.18; Ta(s) 0.21 -0.09 -1.22; Al(s) -1.19 2.10 -0.03; Al(s) 1.61 -2.25 -0.01; Al(s) 1.63 2.09 0.09; Al(s) -1.17 -2.28 -0.06"}, "run_times": ["a search for a fragment's poses with the learned potential PET-MAD (99 atoms): 936 s on 16 vCPUs (Intel Xeon).", "relaxations with a learned potential, and not DFT (99 atoms): 36 s on one shared H100.", "rev-vdW-DF2 relaxation of a slab, 6 runs (84 to 99 atoms): 35 to 632 s each on 16 vCPUs (AMD EPYC, Intel Xeon).", "rev-vdW-DF2 single point on a slab, with a search for lower electronic states, 3 runs (84 to 99 atoms): 17 to 250 s each on 16 vCPUs (AMD EPYC).", "r²SCAN+rVV10 single point on a slab, with a search for lower electronic states, 2 runs (84 to 99 atoms): 101 to 350 s each on 16 vCPUs (AMD EPYC, Intel Xeon).", "optB88-vdW single point on a slab, with a search for lower electronic states, 2 runs (84 to 99 atoms): 38 to 61 s each on 16 vCPUs (AMD EPYC).", "RPBE single point on a slab, with a search for lower electronic states, 2 runs (84 to 99 atoms): 43 to 137 s each on 16 vCPUs (AMD EPYC, Intel Xeon).", "rev-vdW-DF2 force constants of an adsorbate by finite differences in the DFT code, 3 runs (99 atoms): 556 to 1,241 s each on 16 vCPUs (AMD EPYC, Intel Xeon)."]}